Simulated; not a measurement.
{"formula": "CaZn8", "space_group": "I4/mmm", "property": "optical response and colour of a metal", "method": {"name": "r²SCAN", "program": "dft", "known_error": "In our tests on 21 metals, its reflectance near 633 nm missed the measured one by 4 percentage points in the median, but by 19 to 28 in copper, TiN and AuAl₂, and in an earlier test by 38 in VN."}, "notes": ["The spectrum is that of independent particles, without local fields or spin–orbit coupling. The free electrons' damping isn't calculated, but taken as 0.1 eV. The transitions between bands are smeared by 0.1 eV, and their lifetimes, which would smooth peaks and dips, are left out.", "A reflectance is a flat surface's at normal incidence, and the colour is that of its mirror reflection in daylight. They and ε are means over polarisations. The film is free-standing and has that mean ε, and the sunlight is AM1.5G. The sphere is far smaller than the wavelength, and a value for a range is a mean over photon energy.", "The lowest plasmon is taken as the first energy at which ε₁ rises through zero with an ε₂ under 2, or under 5 if that zero is sharp. The strongest peak of energy loss can lie far higher. Over 8 eV ε₁ often grazes zero, so the plasmon can be many eV wide, and another zero could have counted. Its energy hasn't been tested against measurement."], "values": {"unscreened_plasma_energy_of_free_electrons_eV": 6.63, "least_unscreened_plasma_energy_over_polarisations_eV": 6.04, "polarisation_of_plasmon_and_onset": "along c", "lowest_plasmon_eV": 12.46, "interband_onset_eV": null, "reflectance_percent": {"450 nm": 78, "550 nm": 80, "633 nm": 83, "650 nm": 83}, "permittivity_at_633_nm": {"ε1": -31, "ε2": 21}, "interband_ε2": {"0.5 eV": 146, "0.75 eV": 118, "1 eV": 73, "1.25 eV": 54, "1.5 eV": 35, "2 eV": 19, "3 eV": 8.9, "5 eV": 2.9}, "plasmonic_quality_−ε1/ε2_at_633_nm": 1.5, "colour_CIELAB": {"L*": 92, "a*": 2, "b*": 2, "C*": 3}, "sunlight_absorbed_by_an_opaque_piece_percent": 18, "daylight_through_a_10_nm_film_percent": 18, "width_of_hyperbolic_range_eV": 0.0, "absorption_of_a_small_sphere_in_water_um2_per_um3": {"400 to 700 nm": 8.4, "700 to 1350 nm": 1.7}, "mean_interband_ε2_from_800_to_2500_nm": 82}, "structure": {"cell": {"a": 8.498, "c": 4.052}, "sites": [["Ca", "2a", 0, 0, 0], ["Zn", "8h", 0.3173, 0.3173, 0], ["Zn", "8i", 0.3472, 0, 0]], "relaxed_in": "r²SCAN", "starting_structure": "a guess, made by putting other elements into a known structure and scaling its cell"}, "ground_state": {"method": "r²SCAN", "program": "dft", "energy_above_hull_meV_per_atom": 190, "magnetic_order": "none"}, "notes_on_the_results": {"notes": ["The free electrons' plasma energy is 6.63 eV (6.0 across c and 7.7 along c). The plasmon is given for light polarised along c, where the crystal conducts best. With the transitions between bands, the lowest plasmon lies at 12.46 eV, where that polarisation's ε₁ rises through zero and ε₂, with the free electrons' part, is 0.62.", "For light polarised along c, the ε₂ of the transitions between bands is already over 1 at 0.3 eV, the lowest energy that is looked at, so no onset is given. A clear window, in which it stays under 1 just above the plasmon, is looked for only where the plasmon lies under 5 eV.", "At 633 nm, depending on the polarisation, it reflects 82% across c and 85% along c, a contrast of 3 points.", "The absorption of a small sphere of it in water has no strong, clear peak between 0.5 and 5 eV, but rises to 138 μm² per μm³ by 5 eV. The sphere's plasmon needs ε₁ near −3.5 and a small ε₂."]}, "run_times": {"this_property": ["r²SCAN single point with independent-particle optics (9 atoms, 375 k-points, 105 bands, k·p interpolation between the k-points): 64 s on 4 vCPUs (AMD EPYC)."]}}